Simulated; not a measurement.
{"formula": "Ba6IrP2Br3", "space_group": "C2/m", "property": "relaxed structure and formation energy", "method": {"name": "r²SCAN+rVV10", "program": "our DFT code"}, "notes": ["A learned potential took the relaxation's first steps, and DFT finished it. No distortion of lower symmetry was looked for, except any that an order of spins or orbitals brings, so the crystal may be unstable against one.", "The values with spin–orbit coupling rest on a further run, with no atom moved. All the others leave it out. In our tests on six compounds, our DFT code and VASP differed by 0.01 eV per atom on average in the coupling's effect on the formation energy.", "The hull is built from a list of measured and predicted phases of these elements, in the same method. Most of those were relaxed by a learned potential and then loosely by DFT, which in a few left the potential's cell as it was.", "In our tests the cohesive energies of 22 transition metals missed by 0.4 eV per atom on average, and a compound carries its elements' errors in proportion.", "A label such as Ba1 counts that element's sites, in the structure's order.", "Our list of phases has no other structure of this formula, so none was compared.", "In our tests on compounds of Rh, Ir, Pd, Pt or Au with oxygen or a halogen, the gap in r²SCAN+rVV10 was typically 30 to 50% narrower than HSE06's, which may itself be too wide."], "structure": {"cell": {"a": 7.955, "b": 13.778, "c": 8.254, "beta": 108.76}, "sites": [["Ba", "4i", 0.2528, 0, 0.789], ["Ba", "8j", 0.2321, 0.1617, 0.2112], ["Ir", "2a", 0, 0, 0], ["P", "4g", 0, 0.3335, 0], ["Br", "2d", 0, 0.5, 0.5], ["Br", "4h", 0, 0.1686, 0.5]], "relaxed_in": "r²SCAN+rVV10", "before_relaxation": {"source": "a calculated one from the Alexandria database", "space_group": "C2/m", "cell": {"a": 8.043, "b": 13.933, "c": 8.467, "beta": 108.46}, "sites": [["Ba", "4i", 0.2545, 0, 0.7912], ["Ba", "8j", 0.2319, 0.1621, 0.2092], ["Ir", "2a", 0, 0, 0], ["P", "4g", 0, 0.3334, 0], ["Br", "2d", 0, 0.5, 0.5], ["Br", "4h", 0, 0.1675, 0.5]]}}, "values": {"formation_energy_eV_per_atom": -1.609, "energy_above_hull_meV_per_atom": 1, "cohesive_energy_eV_per_atom": 4.32, "band_gap_eV": 1.8, "gap_is_direct": false, "least_direct_gap_eV": 1.83, "density_g_per_cm3": 5.11, "volume_Å3_per_atom": 35.69, "magnetic_order": "none", "formation_energy_with_spin_orbit_eV_per_atom": -1.594, "band_gap_with_spin_orbit_eV": 1.73, "least_direct_gap_with_spin_orbit_eV": 1.73, "dimensions_of_bonding": 3, "is_polar": false, "nearest_neighbours_Å": {"Ba–Ir": 3.05, "Ba–P": 3.16, "Ba–Br": 3.45}, "neighbours": {"Ba1": "1 Ir at 3.05 Å, 2 P at 3.16 Å and 3 Br (2 at 3.47 and 1 at 3.55 Å)", "Ba2": "1 Ir at 3.06 Å, 2 P at 3.16 Å and 3 Br (2 at 3.45 and 1 at 3.52 Å)", "Ir": "6 Ba (2 at 3.05 and 4 at 3.06 Å) [octahedron, angles 86 to 94°]", "P": "6 Ba at 3.16 Å", "Br1": "6 Ba (4 at 3.45 and 2 at 3.55 Å)", "Br2": "6 Ba (2 at 3.45, 2 at 3.47 and 2 at 3.52 Å)"}, "lowest_mixture_of_other_formulas": [{"formula": "Ba2PBr", "space_group": "R-3m", "share_of_atoms": 0.429, "formation_energy_eV_per_atom": -1.852, "structure_is_by_analogy": true}, {"formula": "Ba3PBr2", "space_group": "Fddd", "share_of_atoms": 0.357, "formation_energy_eV_per_atom": -1.889, "structure_is_from": "Alexandria"}, {"formula": "Ba8Ir7", "space_group": "P-6m2", "share_of_atoms": 0.179, "formation_energy_eV_per_atom": -0.282, "structure_is_from": "our own calculations"}, {"formula": "BaBr2", "space_group": "Pnma", "share_of_atoms": 0.036, "formation_energy_eV_per_atom": -2.556, "structure_is_from": "the Materials Project"}], "energy_above_that_mixture_meV_per_atom": 1}, "notes_on_the_results": {"notes": ["Through its 2 P and 3 Br, each Ba shares edges with 8 Ba, and corners with 9 Ba (Ba–P/Br–Ba 80 to 180°). That count leaves out Ir.", "The formation energy is relative to bcc Ba, fcc Ir, black P (measured enthalpies usually start from red P or else from white P, which lies higher) and solid Br₂.", "No moments survive from a start with parallel spins.", "The band gap is indirect, from a point near k = (0.59, 0, −0.43) to the zone-boundary point k = (0, 1, 0.5). The least direct gap lies at the zone-boundary point k = (0, 1, 0.5). Here k is in the reciprocal axes of the conventional cell."], "on_the_method": {"known_error": "On compounds with a large volume per atom in our tests, it missed measured formation enthalpies by 0.06 eV per atom and volumes by 1.7% on average. Its competing phases and elements may have used any of our builds. Put on one zero, their energies agreed within 0.13 meV per atom in nine of ten, but about one magnetic run in fifty ended in another state."}}, "run_times": {"relaxation_and_ground_state": ["The learned potential PET-MAD, first guess at the structure, which DFT may not use (12 atoms): 7 s on 4 vCPUs (AMD EPYC).", "Our DFT code, r²SCAN+rVV10 single point, 2 runs (12 atoms): 14 s (16 k-points) and 28 s (3×3×3 k-mesh, spin-polarised) on 4 vCPUs (Intel Xeon).", "Our DFT code, r²SCAN+rVV10 relaxation, 2 runs (12 atoms): 5 s (100 k-points, 2 steps) and 17 s (3×3×3 k-mesh, 6 steps) on 16 vCPUs.", "Our DFT code, r²SCAN+rVV10 single point with band energies, 3 runs (12 atoms, 3×3×3 k-mesh): from 10 s (bands at 74 k-points) to 20 s (bands at 82 k-points) on 16 vCPUs (Intel Xeon), summing to 41 s.", "Our DFT code, r²SCAN+rVV10+SOC single point with band energies (12 atoms, 16 k-points, bands at 10 k-points): 18 s on 16 vCPUs (Intel Xeon).", "Together these used 25 vCPU-minutes."]}}